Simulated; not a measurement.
{"formula": "LaCuTeS", "space_group": "P2_1/c", "property": "electronic permittivity and Born charges", "method": {"name": "HSE06 perturbation theory, with the ions held, on the structure from r²SCAN", "program": "dft", "known_error": "In our tests of HSE06 on 19 crystals without moments, the electronic permittivity was typically 2% from the measured one, and at worst 35% too low."}, "notes": ["Those differ slightly, which adds to the error of any difference between the runs, and can by itself fail a check.", "The structure's stability wasn't tested in HSE06.", "The values leave out spin–orbit coupling.", "The remaining notes are on the crystal's structure and ground state.", "r²SCAN puts Cu's and Ag's filled d levels too high, so such a compound's gap is typically 0.6 to 1.1 eV too narrow, and can close.", "With spin–orbit coupling a gap in r²SCAN is usually too narrow, so it needn't be nearer the real one than the gap without."], "caution": "Some of these results are doubtful; see the notes after them.", "values": {"electronic_permittivity": null, "refractive_index": null, "principal_refractive_indices": null, "birefringence": null, "reflectance_below_the_gap": null, "electronic_polarisability_Å3_per_formula_unit": null, "electronic_permittivity_tensor": null, "born_charges_e": null}, "structure": {"cell": {"a": 6.514, "b": 7.792, "c": 7.512, "beta": 94.69}, "sites": [["La", "4e", 0.1428, 0.0292, 0.2765], ["Cu", "4e", 0.4289, 0.6541, 0.4564], ["Te", "4e", 0.3805, 0.1088, 0.7228], ["S", "4e", 0.0948, 0.7277, 0.4999]], "relaxed_in": "r²SCAN", "starting_structure": "a measured one from the Crystallography Open Database"}, "ground_state": {"method": "r²SCAN", "program": "dft", "energy_above_hull_meV_per_atom": 0, "magnetic_order": "none"}, "notes_on_the_results": {"notes": ["The numbers that follow are only as calculated, and are too unsure to count as results. The response to a field didn't converge with the k-points of our usual mesh, and no finer one was run.", "Electronic permittivity ε∞, with the ions held: 9.00 along b, and from 8.66 to 9.35 in the plane of a and c, with a mean of 9.01. Well below the gap and above the vibrations, the mean gives a refractive index of 3.001, and the birefringence is 0.115.", "Born charges in e, as means over directions: La +4.50, Cu +0.75 (principal values +0.41, +0.75 and +1.10), Te −2.42 (principal values −2.87, −2.33 and −2.07), S −2.83 (principal values −3.44, −2.69 and −2.37).", "Where the gap without exact exchange is narrow or closed, as it is here, HSE06's electronic permittivity can be far off."]}, "run_times": {"this_property": ["HSE06 single point (16 atoms, 24 k-points): 67 s on 16 vCPUs (Intel Xeon).", "HSE06 DFPT permittivity and Born charges with their ground state (16 atoms, 24 k-points): 26 min on 32 vCPUs (Intel Xeon).", "r²SCAN DFPT permittivity and Born charges with their ground state (16 atoms, 24 k-points): 4.2 min on 16 vCPUs (Intel Xeon).", "r²SCAN DFPT permittivity and Born charges with their ground state (16 atoms, 112 k-points, further k-points of its own for the field's response): 11 s on one H100 GPU.", "Together these used 15 vCPU-hours and 11 s of an H100."]}}